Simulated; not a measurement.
{"formula": "CaAu8Sn3", "space_group": "R3m", "property": "band gap", "method": {"name": "HSE06, without phonons or spin–orbit coupling", "program": "dft", "known_error": "In our tests HSE06 closed several narrow gaps, of up to 0.3 eV, and an optical one of 0.75 eV. A zero can also be false where the real crystal has a lower symmetry."}, "values": {"band_gap_eV": 0.0, "band_gap_with_spin_orbit_eV": null}, "structure": {"cell": {"a": 5.589, "c": 27.656}, "sites": [["Ca", "3a", 0, 0, 0], ["Au", "3a", 0, 0, 0.1891], ["Au", "3a", 0, 0, 0.6882], ["Au", "9b", 0.166, 0.834, 0.2731], ["Au", "9b", 0.1674, 0.8326, 0.7709], ["Sn", "3a", 0, 0, 0.3867], ["Sn", "3a", 0, 0, 0.5057], ["Sn", "3a", 0, 0, 0.8716]], "relaxed_in": "r²SCAN", "starting_structure": "a calculated one from the Alexandria database"}, "ground_state": {"method": "r²SCAN", "program": "dft", "energy_above_hull_meV_per_atom": 112, "band_gap_eV": 0.0, "band_gap_with_spin_orbit_eV": 0.0, "magnetic_order": "none"}, "notes_on_the_results": {"notes": ["HSE06 with spin–orbit coupling wasn't run, since so plain a metal would have no gap with it either."]}, "run_times": {"this_property": ["HSE06 single point with band energies (12 atoms, 64 k-points, bands at 11 k-points): 1.8 min on 16 vCPUs (Intel Xeon)."]}}